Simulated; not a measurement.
{"property": "core-level binding energies and their shifts (XPS)", "surface": "hydroxylated monoclinic HfO₂(001), with 7.6 bridging OH per nm²", "species": "What this step leaves on the surface.", "step": "First ligand exchange, on hydroxylated monoclinic HfO₂(001), with 7.6 bridging OH per nm²: SiMe₃(NMe₂) binds at O–H and loses NMe₂ as HNMe₂", "equation": "O–H* + SiMe₃(NMe₂) → O–SiMe₃* + HNMe₂", "notation": "A star marks what is bound to the surface. Me is methyl and NMe₂ is dimethylamido.", "molecules": ["SiMe₃(NMe₂), (dimethylamino)trimethylsilane (DMATMS)", "HNMe₂, dimethylamine"], "structure_from": "r²SCAN+rVV10 in our DFT code relaxed it, after a search with a learned potential. In that functional the step's energy is -1.07 eV, where a negative one is downhill. That doesn't show that the step occurs, and the product may have lower forms.", "series": ["Core levels after a step on several surfaces: SiMe₃(NMe₂) binds at X–H and loses NMe₂ as HNMe₂, changing the surface", "Core levels after a step on hydroxylated monoclinic HfO₂(001), with 7.6 bridging OH per nm²: a precursor of Si binds at O–H and loses NMe₂ as HNMe₂, changing the rest of the precursor"], "slab": "The slab was cut from the bulk crystal, with 4 trilayers, of which the lowest is held. Water was split on it, at places that were sought with the learned potential PET-MAD and ranked in r²SCAN+rVV10. Its back has the same ending, which is held too. Here its cell has 72 O, 32 Hf, 24 H, Si and 3 C in all, on 1.06 nm², which makes 0.95 of the added species per nm².", "definition": "A binding energy is the energy that takes one electron out of that atom's core shell, with the other electrons relaxed and the nuclei held, as in the main line of an X-ray photoelectron spectrum (XPS). It counts from the clean face's vacuum level, with the substrate's own lines held where they are on the clean face, as spectra are aligned in practice. A measured spectrum counts from the sample's Fermi level, and so lies several eV lower, so it's the distances between the lines here, the substrate's included, that compare with one. A shift is this line less the other, so that a positive one is a higher binding energy. Its initial-state part is the change in the depth of the shell's Kohn–Sham level without a hole, and its final-state part is the rest, which is negative where the hole is better screened. Satellites, multiplets and vibrations are left out.", "method": "Plane-wave PAW DFT in VASP 6.6.1, in r²SCAN, HSE06 and PBEsol, all on that one structure, with a cutoff of 450 eV, real-space projectors, Gaussian smearing of 0.05 eV, the Γ point, and the Coulomb kernel cut off across the vacuum. The PAW files are O, Hf_sv_GW, H, Si_GW and C. Each energy is the difference of two self-consistent total energies, with and without the hole (ΔSCF). The hole is spherical and has no spin, and the rest of the core is frozen. The runs have no spin. The electron leaves the slab. Our own classical correction turns the thin slab, with a hole in every cell, into a thick solid with one hole. It treats the hole as a charge in a layered dielectric (after Komsa and Pasquarello, Phys. Rev. Lett. 110, 095505, 2013), whose permittivity is the slab's own answer to a field in r²SCAN. With a hole the bands' fillings are held, with few or no empty bands, so VASP's warnings of too few bands and of their order are expected. The energy is minimised until a step gains under 3 meV, or for at most 16 steps (twice, if those still gain over 30), in PBEsol from the ground state's orbitals, and then in each other functional from the last one's. That aims at the state which grows out of the ground state, though where the hole pulls an empty level down, electrons can drift into it. Charges are Bader's, from critic2, and count the hole's own. They're only a rough guide to a shift, since a hole makes its atom's basin swell, and the border between two atoms of one element moves easily. So a species' gain of Bader electrons overstates what the hole draws from the slab, most of all where its atom is bonded to the surface. A bond here is a distance within about 0.4 Å of the sum of two covalent radii. For H that is 0.3 Å, so a line's fragment may be named without an H that bridges to the surface.", "scale": "The calculation gives only differences, so each functional is made to match one measured line of each element, which no shift depends on: Si 2p3/2 at 107.1 eV in SiH4 gas (our estimate from the 107.3 eV that Ozaki et al., 2016 give for Si 2p, which we take for the doublet's centre); C 1s at 290.84 eV in CH4 gas (as given by Wang and Chong, 2025); O 1s at 539.9 eV in H2O gas (as given by Ozaki et al., 2016); Hf 4f7/2 at 14.2 eV from the Fermi level in hafnium (as given by the X-Ray Data Booklet), with HSE06 made to match r²SCAN on HfCl4 gas instead. ", "known_errors": "Our lab check was on OH, water and small molecules on oxides, half of them on TiO₂. r²SCAN missed 14 measured shifts between two lines of one element in one sample by 0.30 eV on average, or 11% of their mean size (HSE06 by 0.31 eV and PBEsol by 0.29 eV), and by 1.1 at most, and had the right sign in 14 of the 14 of 0.2 eV or more. It missed 4 distances between lines of unlike elements by 0.34 eV on average, or 0.16% (HSE06 by 0.26 eV and PBEsol by 0.53 eV), and by 0.5 at most. That met our own marks. It had no case like this one, with such a species on this sort of substrate, so these values' errors may be larger. The scale of Hf is set in a metallic crystal, and carries over to other materials less well. On such scales r²SCAN's binding energies of gases were off from measurements by -0.1 to +0.1 eV for Sn, -1.2 to -0.3 eV for Ti, -1.1 to -0.3 eV for Cr, +0.3 to +0.4 eV for Fe and +0.2 to +0.9 eV for Co (at most 0.3%), and no other element was tested. A distance between such a line and another element's has that error too, and shifts between like compounds should be surer. On the molecules by which we chose the PAW files, r²SCAN's shifts differed on average from those of all-electron PySCF, whose whole core relaxes, by 0.18 eV for Si (7%; 6 molecules; 0.11 eV in the final-state part alone), 0.05 eV for C (1%; 10 molecules; 0.03 eV in the final-state part alone), 0.03 eV for O (2%; 8 molecules; 0.05 eV in the final-state part alone) and 0.04 eV for Hf (2%; 3 molecules; 0.25 eV in the final-state part alone). In tests on a few insulators and semiconductors, a line moved by 0.03 eV on average and 0.16 at most with the holes twice as far apart, at the same coverage (21 holes, in PBEsol); by 0.03 eV on average and 0.10 at most with a thicker slab (9 holes, in PBEsol); by 0.01 eV on average and 0.08 at most with a finer k-mesh (15 holes, in PBEsol); by 0.03 eV on average and 0.13 at most with a cutoff of 600 eV and exact projectors (9 holes, in r²SCAN). Between our thin slabs of one compound, the distance of the substrate's own lines from each other varies by up to about 0.4 eV (0.7 in SrTiO₃). No shift of a surface species from a free molecule was checked against measurements, and such a one also has the error of the face's vacuum level. The lines are for this coverage, and include the field of the species in the other cells. In three PBEsol tests outside metals, a quarter of the coverage moved a line by 0.14 to 0.37 eV, or 14 to 27% of the species' change to the vacuum level. A line also depends on its structure: bonds 0.02 Å shorter moved one molecule's Hf 4f by 0.22 eV.", "substrate": {"about": "Its own lines are of a hole on one atom near the clean slab's middle, which is only 5 Å under its outermost atoms, moved by their initial-state shifts to the mean of that element's atoms there.", "binding_energy_eV": {"Hf 4f7/2": {"r²SCAN": 21.39, "HSE06": 21.39, "PBEsol": 21.0}, "O 1s": {"r²SCAN": 535.3, "HSE06": 535.31, "PBEsol": 535.4}}, "standard_deviation_of_those_atoms'_levels_in_r²SCAN_eV": {"Hf": 0.03, "O": 0.16}, "electronic_permittivity_in_the_slab's_middle_in_r²SCAN": 4.3, "change_of_the_vacuum_level_from_the_clean_face's_in_r²SCAN_eV": -0.17}, "lines": [{"line": "Si 2p3/2", "atom": "Si1", "which_is": "Si in C3H9Si, bonded to 3 C, and to O of the surface", "atoms_like_it_with_itself": 1, "bond_lengths_ang": {"C": [1.86, 1.87, 1.87], "surface O": [1.66]}, "height_over_the_clean_face's_outermost_heavy_atom_ang": 1.6, "binding_energy_eV": {"r²SCAN": 105.59, "HSE06": 105.63, "PBEsol": 105.52}, "shifts": [{"from": "free SiMe3(NMe2)'s Si bonded to N and 3 C", "eV": {"r²SCAN": -0.26, "HSE06": -0.24, "PBEsol": -0.34}, "initial-state_part_in_r²SCAN_eV": 0.66, "final-state_part_in_r²SCAN_eV": -0.92}], "in_r²SCAN": {"bader_charge_without_and_with_the_hole_e": [2.91, 2.2], "species'_gain_of_bader_electrons_with_the_hole": 0.24, "correction_for_the_hole's_images_already_included_eV": 3.48}}, {"line": "C 1s", "atom": "C2", "which_is": "C in C3H9Si, bonded to 3 H and Si", "atoms_like_it_with_itself": 3, "bond_lengths_ang": {"H": [1.09, 1.09, 1.09], "Si": [1.87]}, "height_over_the_clean_face's_outermost_heavy_atom_ang": 2.3, "binding_energy_eV": {"r²SCAN": 288.98, "HSE06": 289.03, "PBEsol": 288.99}, "shifts": [{"from": "free SiMe3(NMe2)'s C bonded to 3 H and Si", "eV": {"r²SCAN": -0.69, "HSE06": -0.67, "PBEsol": -0.75}, "initial-state_part_in_r²SCAN_eV": 0.28, "final-state_part_in_r²SCAN_eV": -0.97}], "in_r²SCAN": {"bader_charge_without_and_with_the_hole_e": [-0.82, -1.4], "species'_gain_of_bader_electrons_with_the_hole": 0.09, "range_of_the_like_atoms'_initial-state_shifts_from_this_one_eV": [-0.01, 0.06], "correction_for_the_hole's_images_already_included_eV": 3.58}}, {"line": "O 1s", "atom": "O3", "which_is": "surface O bonded to 2 Hf, and to Si of the species", "atoms_like_it_with_itself": 1, "bond_lengths_ang": {"Hf": [2.13, 2.19], "species Si": [1.66]}, "height_over_the_clean_face's_outermost_heavy_atom_ang": 0.0, "binding_energy_eV": {"r²SCAN": 535.7, "HSE06": 535.7, "PBEsol": 535.78}, "shifts": [{"from": "the substrate's own line", "eV": {"r²SCAN": 0.4, "HSE06": 0.39, "PBEsol": 0.38}, "initial-state_part_in_r²SCAN_eV": -0.21, "final-state_part_in_r²SCAN_eV": 0.61}], "in_r²SCAN": {"bader_charge_without_and_with_the_hole_e": [-1.49, -0.89], "correction_for_the_hole's_images_already_included_eV": 3.22}}], "agreement_of_the_functionals": {"shifts_whose_sign_they_agree_on": 3, "shifts_whose_sign_they_disagree_on": 0, "their_mean_span": "0.07 eV, or 15% of the shifts' mean size"}, "clean_face's_top_atoms'_binding_energies_in_r²SCAN_eV": ["O bonded to H and 2 Hf, 0.0 Å deep: 536.45", "O bonded to 2 Hf, 0.3 Å deep: 534.67", "O bonded to 3 Hf, 1.7 Å deep: 535.20", "O bonded to 4 Hf, 2.8 Å deep: 535.68", "O bonded to H and 2 Hf, 0.7 Å deep: 536.60"], "structure": {"about": "In Å, with z along the outward normal. The atoms with lines are numbered, and the rest of the species and the slab's nearest atoms follow.", "cell_ang": [[10.179, 0.0, 0.0], [0.0, 10.368, 0.0], [0.0, 0.0, 25.0]], "atoms": ["Si1 0.00 0.00 0.00", "C2 0.80 1.53 0.72", "O3 -0.28 0.32 -1.61", "H 1.79 1.72 0.31", "H 0.17 2.41 0.56", "H 0.93 1.41 1.80", "C -1.63 -0.32 0.84", "H -1.49 -0.51 1.91", "H -2.13 -1.19 0.41", "H -2.30 0.54 0.74", "C 1.15 -1.46 0.25", "H 0.61 -2.40 0.16", "H 1.58 -1.42 1.26", "H 1.99 -1.45 -0.44", "Hf 0.48 1.92 -2.79", "Hf -1.59 -0.71 -3.04", "H -2.15 1.59 -1.87", "H 2.95 1.60 -1.86", "O -0.09 0.48 -4.14", "O -0.97 -2.24 -1.89", "O -2.78 0.93 -2.23", "O -0.89 2.98 -1.85", "H 2.91 -3.66 -1.76", "O 4.22 -2.18 -1.85", "O 2.34 0.96 -2.29", "O 1.73 -1.71 -3.30", "H 0.23 -5.46 -1.14", "Hf 0.47 -3.25 -2.77", "Hf 3.50 -0.71 -3.03", "O -0.34 -4.82 -1.56", "H 5.28 -0.27 -1.11", "H -2.16 -3.60 -1.86", "O 2.30 -4.26 -2.23", "O 4.21 3.00 -1.85", "O 4.75 0.37 -1.57"]}, "run_times": ["the ground state of a slab in VASP, in PBEsol and then r²SCAN and then HSE06, with its answer to a field (132 atoms): 2,800 s on 16 vCPUs (AMD EPYC).", "a core hole of a slab in VASP, in PBEsol and then r²SCAN and then HSE06, 3 runs (132 atoms): 1,346 to 2,026 s each on 16 vCPUs (AMD EPYC)."]}